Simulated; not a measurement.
{"material": "amorphous Al₄₄Nb₂₉Hf₂₇ oxide", "nominal_atomic_percent": {"Al": 15.04, "Hf": 9.23, "Nb": 9.91, "O": 65.81}, "how_its_cells_were_made": "The learned potential PET-MAD-S 1.6 cooled 6 melts of about 100 atoms (starting temperature 4100 to 4400 K) at 90 to 96 K/ps, with its pressure corrected to DFT's, to 45% of their starting temperature, and then to 300 K in a few ps. VASP, in r²SCAN+rVV10 without spin, then relaxed each glass's atoms and volume at 0 K. Springs kept the hot anions from pairing. So fast a quench leaves more disorder than a real glass has, and the composition may really crystallise or unmix.", "cell": "Number 3 of 6. One cell's values scatter about the glass's.", "atoms_in_the_cell": {"Al": 15, "Hf": 10, "Nb": 9, "O": 65}, "structure": {"method": "A learned potential's quench, last relaxed in r²SCAN+rVV10 by our DFT code.", "cubic_cell_side_angstrom": 10.668, "positions_angstrom": {"Al": [[5.84, 3.36, 10.15], [10.41, 9.3, 1.14], [6.8, 2.63, 2.76], [9.17, 1.32, 2.99], [8.5, 0.99, 0.41], [10.32, 9.81, 6.02], [0.31, 2.11, 5.5], [6.92, 5.94, 9.39], [5.83, 6.04, 6.5], [4.94, 8.18, 4.32], [1.35, 3.0, 3.28], [9.88, 5.54, 9.78], [8.12, 8.77, 3.04], [8.14, 7.88, 5.58], [1.77, 9.0, 3.56]], "Hf": [[2.73, 3.66, 0.91], [5.55, 9.72, 0.78], [4.61, 8.37, 7.75], [6.61, 0.12, 8.57], [0.26, 6.77, 5.32], [2.12, 5.64, 8.4], [6.79, 10.61, 5.09], [9.86, 6.24, 2.47], [7.98, 4.57, 4.58], [2.88, 6.23, 2.8]], "Nb": [[3.44, 3.82, 5.67], [3.45, 2.38, 8.89], [9.63, 8.24, 8.65], [1.99, 10.47, 7.73], [0.23, 2.62, 9.82], [3.98, 0.89, 3.51], [8.36, 3.0, 7.73], [2.33, 8.21, 0.06], [5.98, 5.42, 2.08]], "O": [[0.04, 1.83, 3.71], [8.28, 2.66, 4.03], [2.25, 9.77, 9.43], [6.06, 1.33, 3.72], [4.05, 4.99, 1.67], [6.82, 8.61, 4.5], [6.06, 3.41, 1.23], [4.94, 4.58, 6.5], [7.11, 4.15, 9.19], [3.18, 7.26, 8.97], [6.76, 8.83, 1.91], [3.07, 1.88, 10.59], [7.57, 4.07, 6.54], [8.57, 9.66, 6.0], [3.28, 5.11, 4.37], [2.96, 9.17, 6.89], [3.92, 8.43, 0.86], [8.54, 6.62, 9.3], [2.89, 2.4, 2.6], [0.61, 2.47, 0.88], [3.23, 8.05, 3.72], [1.48, 4.51, 2.37], [7.45, 1.39, 7.21], [1.35, 1.62, 8.69], [9.79, 4.03, 8.89], [1.38, 9.1, 1.74], [4.21, 4.04, 9.82], [4.56, 0.4, 1.78], [9.34, 8.12, 1.8], [0.99, 6.93, 3.37], [4.04, 2.2, 5.06], [2.72, 3.73, 7.55], [6.18, 4.12, 3.62], [9.73, 0.2, 1.35], [5.95, 6.71, 8.15], [1.54, 3.25, 5.06], [0.42, 6.49, 8.94], [2.41, 10.64, 3.78], [4.82, 7.4, 5.95], [8.38, 10.5, 3.61], [9.93, 5.19, 4.41], [5.93, 9.81, 6.94], [5.27, 9.42, 9.38], [3.56, 0.95, 7.63], [9.9, 5.31, 0.78], [7.89, 5.64, 2.7], [9.53, 7.37, 6.75], [9.83, 2.69, 6.66], [1.65, 6.03, 6.53], [1.58, 4.14, 9.83], [8.14, 2.05, 1.72], [6.31, 6.07, 0.35], [4.87, 10.01, 4.49], [0.0, 8.66, 10.2], [7.02, 0.24, 10.6], [2.02, 6.55, 0.76], [9.12, 7.63, 4.14], [5.45, 1.89, 9.16], [5.19, 6.76, 3.12], [0.72, 0.56, 6.17], [9.12, 1.72, 9.59], [7.29, 6.31, 5.61], [0.21, 9.38, 7.68], [0.65, 8.82, 4.97], [8.23, 9.38, 8.76]]}}, "density": {"method": "The volume that VASP's r²SCAN+rVV10 gave after the learned potential's quench.", "known_error": "It was 4% from the measured density (root mean square) in 45 oxide glasses and dense films.", "g_per_cm3": 5.56}, "thermal_conductivity": {"method": "Calculated by the harmonic theory of Allen and Feldman, in r²SCAN+rVV10 without spin, by our plane-wave PAW DFT code. That relaxed the cell's atoms again at its volume, to 0.003 eV/Å, and found its force constants by perturbation theory, at 500 eV and Γ. They were interpolated to 4×4×4 wavevectors, with the long-ranged forces of the Born charges. A mode's diffusivity sums its couplings to the others by the heat flux, and we gave that sum's delta function a Gaussian's standard deviation of 1.3 meV, which is four spacings of the lower half of the modes. The modes have Bose–Einstein statistics, and the structure is frozen at every temperature. Anharmonicity, the long free paths of sound waves, any electrons' heat and a film's interfaces are left out.", "known_error": "It usually reads low, and it failed its check on films. For about 55 bulk oxide glasses at room temperature, it gave a median 0.8 of the measured value, and 0.65 to 1.1 for eight in ten. About a quarter of those were measured as diffusivities, which we multiplied by our own heat capacities. For 19 oxide and nitride films the median was 0.8 too, but that range was 0.5 to 1.6, and it predicted the changes between one laboratory's films no better than assuming none. In–Zn and In–Ga–Zn oxides read 0.45 to 0.75, and no oxide of Hf or Zr could be checked. Other temperatures are nearly unchecked, and the cold values can be much lower still, as Si₃N₄'s was at 100 K.", "at_300_k_w_per_m_k": 0.907, "along_x_y_and_z_at_300_k_w_per_m_k": [0.963, 0.846, 0.911], "by_temperature_w_per_m_k": {"100 K": 0.416, "150 K": 0.595, "200 K": 0.73, "250 K": 0.831, "300 K": 0.907, "400 K": 1.01, "500 K": 1.06, "600 K": 1.1}}, "dielectric_response": {"method": "Perturbation theory in r²SCAN+rVV10 by our DFT code, on a shifted 2×2×2 mesh, with the ions' part from the harmonic modes at Γ. One soft mode can dominate that part in a cell.", "known_error": "These weren't themselves checked against measurements. In 356 oxide cells both constants were a median 2% above those of a method in VASP, whose static constant erred by about 25% against measured oxides. That one was 1.6 to 1.8 times too high for five of nine films with much La or Zr, and only 0.4 to 0.6 of the four highest measured constants, those of Nb₂O₅, SrTa₂O₆, LaLuO₃ and a bismuth borate.", "electronic_dielectric_constant": 3.86, "static_dielectric_constant": 15.5, "mean_born_charges_e": {"Al": 3.0, "Hf": 4.97, "Nb": 5.65, "O": -2.24}}, "run_times": ["r²SCAN+rVV10 relaxation, perturbation theory with a field and Allen–Feldman sums in our DFT code (99 atoms): 681 s on 16 vCPUs (AMD EPYC)."]}